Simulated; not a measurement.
{"subject": "BAs with S on 6.25% of the As sites (2.3×10²¹ cm⁻³)", "series": ["Dopants on 6.25% of the As sites of BAs (2.3×10²¹ cm⁻³)", "S on As in BAs"], "host": {"name": "BAs", "space_group": "F-43m", "conventional_vectors_ang": {"a": [4.784, 0.0, 0.0], "b": [0.0, 4.784, 0.0], "c": [0.0, 0.0, 4.784]}, "about": "Its lattice was relaxed beforehand in our DFT code, with r²SCAN.", "conduction_edge_at": "0.80 of the way from Γ to X", "valence_edge_at": "Γ"}, "cell": {"about": "One neutral dopant in a periodic cell with the undoped lattice, so the dopants form an ordered array, all of them substitutional, with no pairs, clusters or compensating defects. It doesn't show whether so much can be dissolved, or how much of it would be active in a real sample. In particular, one neutral dopant can't form a negative DX centre by taking another's electron.", "formula": "B16As15S", "nearest_dopants_apart_ang": 8.3, "vectors_ang": [[-4.784, 4.784, 4.784], [4.784, -4.784, 4.784], [4.784, 4.784, -4.784]]}, "structure": {"method": "r²SCAN in VASP 6.6.1 (our patched build), on a k-mesh of 4×4×4, shifted off Γ, with our own optimiser. PBEsol first relaxed 6 starts with no symmetry in a cell of 64 atoms: the dopant on its site, with its neighbours moved out or in, with a bond broken in either of two ways, and shaken. r²SCAN then relaxed the lowest few there, each with the symmetry that it nearly had, and the best once more with no symmetry and a bond stretched. The lowest, and up to three others that might be lower at this concentration, were then relaxed in this cell. A form with less symmetry is taken only if it's lower by about 0.03 eV. In r²SCAN, a dopant whose valence differs from the replaced atom's began with a moment, and unless one is given lost it, or was lower without it. A hybrid's own relaxation, which wasn't run, might trap a carrier that this leaves free.", "site": "As site, beside 4 B", "point_group": "-43m", "keeps_the_site's_symmetry": true, "dopant's_move_ang": 0.0, "bonds_ang": ["B 2.038", "B 2.038", "B 2.038", "B 2.038"], "the_replaced_atom's_bonds_ang": ["B 2.072", "B 2.072", "B 2.072", "B 2.072"], "atoms_near_the_dopant_ang": ["S 0.000 0.000 0.000", "B -1.177 -1.177 -1.177", "B 1.177 1.177 -1.177", "B 1.177 -1.177 1.177", "B -1.177 1.177 1.177", "As -0.013 -2.385 2.385", "As -0.013 2.385 -2.385", "As -2.385 -0.013 2.385", "As 2.385 2.385 0.013", "As 2.385 0.013 2.385", "As -2.385 2.385 -0.013", "As 0.013 2.385 2.385", "As 0.013 -2.385 -2.385", "As 2.385 -0.013 -2.385", "As 2.385 -2.385 -0.013", "As -2.385 0.013 -2.385", "As -2.385 -2.385 0.013", "B 1.204 -1.204 -3.587", "B 1.204 -3.587 -1.204", "B 1.204 3.587 1.204", "B 1.204 1.204 3.587", "B -1.204 -3.587 1.204", "B 3.586 -1.204 -1.204", "B -1.204 1.204 -3.587", "B -3.587 -1.204 1.204", "B -3.587 1.204 -1.204", "B -1.204 3.586 -1.204", "B -1.204 -1.204 3.587", "B 3.586 1.204 1.204"]}, "lattice_strain": {"method": "r²SCAN in VASP 6.6.1 (our patched build): the doped cell's stress, less the undoped cell's and corrected for the plane waves' cutoff and the forces left on its atoms, over the host's stiffness. This is the strain that would free the cell, to first order, averaged over the dopant's orientations. It includes the free carriers' own effect. The bands below are at the undoped lattice, and the gap's further change is the undoped host's under this strain, in r²SCAN.", "known_error": "Against measured lattices, for 17 dopants in Si, Ge, diamond, GaAs, GaSb and two oxides, the median error in the strain over the dopants' density was 0.25 Å³, or 9%, with every sign right, which passed our check. In those oxides, Nb's in SrTiO₃ was 1% too large, and Sn's in In₂O₃ 37% too small. It has no layered host.", "mean_linear_strain_percent": -0.307, "linear_strain_over_the_dopants'_density_ang3": -1.35, "gap's_further_change_eV": -0.01}, "bands": {"method": "Each method is a self-consistent run in VASP 6.6.1 (our patched build) on the structure above, with a Gaussian smearing of 0.08 eV and no spin–orbit coupling. Our own script unfolds its orbitals by projecting them on the host's Bloch states. A doped cell's band edge is where most of the weight of the host's edge state has gone, so the dopant's own states may lie in the gap beyond it. Where the dopant splits degenerate states, an edge or valley is the mean of those that fold onto one k-point of the cell. Changes are from the same cell with no dopant, and an edge's own shift is against the mean potential at the cores of the host's atoms beyond the dopant's neighbours. A share on an atom is that of the weight within all the atoms' spheres. Carriers count as free where over half of their orbital (or 35%, if that gives a whole number of them) lies on the host's few states nearest the edge, or nearly all on its nearest dozen, and the edge itself holds some. Two filled orbitals that share one such state evenly count as one. The plane waves reach 330 eV, with the PAW files As_GW, B_GW and S_GW. The undoped host's Fermi surface for that many carriers comes from fine k-meshes of its primitive cell, in the same method, at 0 K, and gives the rigid bands' values. The unfolded band's shift and slope at 4 pairs of k-points then give the values with the dopant, and those with the same carriers in a uniform background in its place. Those points lie away from the array's Bragg planes, on HSE06's surface for the nearest of 0.5, 1, 2 or 3 carriers in the cell. An ordered array also slows an orbital just by mixing in the host's states that it folds nearby, as a random alloy wouldn't. So the slope is divided by that which the same mixture of up to 14 of the nearest would have in the rigid bands. The Fermi level and the edges keep the array's repulsion between those states, except among nearly level ones, whose mean is taken. The optical mass is ne²/ε₀ωp², with ωp unscreened, so a measured plasma edge lies lower by about √ε∞. It has no enhancement by phonons. None of these functionals has the carriers' dynamical screening, which narrows a real doped crystal's gap, and only the hybrid has part of their exchange. The array folds host states near the conduction edge onto each other, and the dopant's self-consistent potential mixes them. The scattering potential is the root-mean-square matrix element between those that first become nearly level, about 0.22 eV from the edge and 1.31 Å⁻¹ apart, times the cell's volume. Where a second band is nearly level at the same wavevector, the mean includes the element with it too, which may be zero by symmetry. In the Born approximation the rate of scattering between them goes as its square. It isn't a mobility, and says nothing of scattering between other states. It's left out where the dopant mixes them strongly with further levels.", "known_error": "The masses missed our check against measured plasma energies: for 10 pairs of host and dopant, HSE06's median error was 32%, and the meta-GGAs' 19 to 34%. In HSE06, Mo in In₂O₃ got no mass, and counts as a miss. P in Ge was within 1%, Sn in In₂O₃ about 10% too light, C in GaAs 45% too heavy, and Nb in SrTiO₃ 65% too light. Two labs' masses for Al in ZnO themselves differ by a factor of 1.8. The rise of the absorption edge, or of the Fermi level over the valence edge, missed our check: for 10 donors in oxides and GaN, HSE06's was always above the measured one, by a median of 0.24 eV, or 82%, and the meta-GGAs' by 0.23 to 0.29 eV. It had the right order in 39 of the 41 pairs of one lab's samples that differ by over 0.05 eV. The gap's narrowing by carriers missed our check: for Si in β-Ga₂O₃ and Zn in GaAs, HSE06 gave only about 12% of that inferred from measurements, and the meta-GGAs about 5%. In our tests on F in ZnO and Al in Si, a cutoff of 620 eV with finer grids moved the meta-GGAs' change of gap, Fermi level and mass by at most 1%. For Al in 54 atoms of Si, a finer k-mesh moved HSE06's by 3%, 1% and under 1%. The array's shape matters. For 147 dopants in two shapes of cell, scaled to one concentration, r²SCAN's change of gap differed by a median of 0.012 eV (28% of it), and for one in ten by over 0.04 eV, or more than its own size. Between two shapes of cell, for 120 donors and acceptors in r²SCAN, the dopant's effect on the Fermi level differed by a median of 0.006 eV (2% of its depth), and for one in ten by over 0.04 eV (9%). Its effect on the mass differed by under 4% of the mass for nine in ten.", "HSE06, a screened hybrid": {"k_mesh": "3×3×3, through Γ", "spin": "It was run without spin.", "outcome": "Each dopant gives 1 free electron to the host's conduction band, or 2.3×10²¹ cm⁻³.", "undoped_gap_eV": 1.82, "gap_change_eV": -0.028, "conduction_edge": {"shift_eV": -0.19, "weight_kept_percent": 97, "on_the_dopant_percent": 7.0}, "valence_edge": {"shift_eV": -0.162, "weight_kept_percent": 97, "on_the_dopant_percent": 2.2}, "free_electrons": {"with_the_dopant": {"fermi_level_above_the_conduction_edge_eV": 0.434, "fermi_level_above_the_valence_edge_eV": 2.227, "optical_mass_in_electron_masses": 0.397, "unscreened_plasma_energy_eV": 2.82}, "undoped_in_a_uniform_background": {"gap_change_eV": -0.066, "fermi_level_above_the_conduction_edge_eV": 0.459, "optical_mass_in_electron_masses": 0.384, "unscreened_plasma_energy_eV": 2.86}, "undoped_with_rigid_bands": {"fermi_level_above_the_conduction_edge_eV": 0.45, "optical_mass_in_electron_masses": 0.391, "unscreened_plasma_energy_eV": 2.84, "states_at_the_fermi_level_per_eV_cm3": 9.2e+21}}, "band_at_the_fermi_surface": {"slope_over_the_undoped_band's": 0.98, "at_each_pair_of_k_points": [0.99, 0.98, 0.98, 0.98], "with_only_the_seven_nearest_put_down_to_the_array": 0.96, "with_the_array's_own_slowing": 0.94, "weight_kept_percent": 92, "on_the_dopant_percent": 8.2, "mostly_in_its_shell": "s", "on_the_replaced_atom_when_undoped_percent": 3.5}, "scattering_potential_for_electrons_eV_ang3": 21.0, "notes": ["The dopant's effect on the Fermi level's depth is uncertain. Against the uniform background it's -0.02 eV by the sampled k-points, but -0.06 eV by the two cells' own k-meshes, of a depth of 0.43 eV."]}, "r²SCAN, a meta-GGA": {"k_mesh": "6×6×6, shifted off Γ", "spin": "It was run without spin.", "outcome": "Each dopant gives 1 free electron to the host's conduction band, or 2.3×10²¹ cm⁻³.", "undoped_gap_eV": 1.364, "gap_change_eV": 0.003, "conduction_edge": {"shift_eV": -0.163, "weight_kept_percent": 96, "on_the_dopant_percent": 7.4}, "valence_edge": {"shift_eV": -0.166, "weight_kept_percent": 97, "on_the_dopant_percent": 2.3}, "free_electrons": {"with_the_dopant": {"fermi_level_above_the_conduction_edge_eV": 0.416, "fermi_level_above_the_valence_edge_eV": 1.783, "optical_mass_in_electron_masses": 0.417, "unscreened_plasma_energy_eV": 2.75}, "undoped_in_a_uniform_background": {"gap_change_eV": -0.019, "fermi_level_above_the_conduction_edge_eV": 0.442, "optical_mass_in_electron_masses": 0.402, "unscreened_plasma_energy_eV": 2.8}, "undoped_with_rigid_bands": {"fermi_level_above_the_conduction_edge_eV": 0.44, "optical_mass_in_electron_masses": 0.402, "unscreened_plasma_energy_eV": 2.8, "states_at_the_fermi_level_per_eV_cm3": 9.4e+21}, "rigid_bands'_change_with_spin_orbit_coupling": {"fermi_level's_depth_eV": 0.0, "optical_mass_percent": 0}}, "band_at_the_fermi_surface": {"slope_over_the_undoped_band's": 0.97, "at_each_pair_of_k_points": [0.96, 0.97, 0.97, 0.97], "with_only_the_seven_nearest_put_down_to_the_array": 0.94, "with_the_array's_own_slowing": 0.92, "weight_kept_percent": 91, "on_the_dopant_percent": 8.7, "mostly_in_its_shell": "d", "on_the_replaced_atom_when_undoped_percent": 3.4}, "scattering_potential_for_electrons_eV_ang3": 18.0, "notes": ["The dopant's effect on the Fermi level's depth is uncertain, as another method's note shows."]}, "TASK, a meta-GGA made for band gaps": {"k_mesh": "6×6×6, shifted off Γ", "spin": "It was run without spin.", "outcome": "Each dopant gives 1 free electron to the host's conduction band, or 2.3×10²¹ cm⁻³.", "undoped_gap_eV": 1.574, "gap_change_eV": -0.01, "conduction_edge": {"shift_eV": -0.195, "weight_kept_percent": 96, "on_the_dopant_percent": 7.9}, "valence_edge": {"shift_eV": -0.185, "weight_kept_percent": 97, "on_the_dopant_percent": 2.5}, "free_electrons": {"with_the_dopant": {"fermi_level_above_the_conduction_edge_eV": 0.441, "fermi_level_above_the_valence_edge_eV": 2.005, "optical_mass_in_electron_masses": 0.398, "unscreened_plasma_energy_eV": 2.81}, "undoped_in_a_uniform_background": {"gap_change_eV": -0.039, "fermi_level_above_the_conduction_edge_eV": 0.468, "optical_mass_in_electron_masses": 0.385, "unscreened_plasma_energy_eV": 2.86}, "undoped_with_rigid_bands": {"fermi_level_above_the_conduction_edge_eV": 0.464, "optical_mass_in_electron_masses": 0.386, "unscreened_plasma_energy_eV": 2.85, "states_at_the_fermi_level_per_eV_cm3": 8.9e+21}}, "band_at_the_fermi_surface": {"slope_over_the_undoped_band's": 0.97, "at_each_pair_of_k_points": [0.97, 0.97, 0.97, 0.97], "with_only_the_seven_nearest_put_down_to_the_array": 0.95, "with_the_array's_own_slowing": 0.93, "weight_kept_percent": 92, "on_the_dopant_percent": 9.1, "mostly_in_its_shell": "d", "on_the_replaced_atom_when_undoped_percent": 3.5}, "scattering_potential_for_electrons_eV_ang3": 12.0, "notes": ["The dopant's effect on the Fermi level's depth is uncertain, as another method's note shows."]}, "LAK, a meta-GGA made for gaps and bonding": {"k_mesh": "6×6×6, shifted off Γ", "spin": "It was run without spin.", "outcome": "Each dopant gives 1 free electron to the host's conduction band, or 2.3×10²¹ cm⁻³.", "undoped_gap_eV": 1.714, "gap_change_eV": -0.007, "conduction_edge": {"shift_eV": -0.173, "weight_kept_percent": 96, "on_the_dopant_percent": 8.0}, "valence_edge": {"shift_eV": -0.166, "weight_kept_percent": 97, "on_the_dopant_percent": 2.2}, "free_electrons": {"with_the_dopant": {"fermi_level_above_the_conduction_edge_eV": 0.408, "fermi_level_above_the_valence_edge_eV": 2.114, "optical_mass_in_electron_masses": 0.435, "unscreened_plasma_energy_eV": 2.69}, "undoped_in_a_uniform_background": {"gap_change_eV": -0.019, "fermi_level_above_the_conduction_edge_eV": 0.437, "optical_mass_in_electron_masses": 0.418, "unscreened_plasma_energy_eV": 2.75}, "undoped_with_rigid_bands": {"fermi_level_above_the_conduction_edge_eV": 0.436, "optical_mass_in_electron_masses": 0.418, "unscreened_plasma_energy_eV": 2.74, "states_at_the_fermi_level_per_eV_cm3": 9.3e+21}}, "band_at_the_fermi_surface": {"slope_over_the_undoped_band's": 0.96, "at_each_pair_of_k_points": [0.95, 0.96, 0.96, 0.96], "with_only_the_seven_nearest_put_down_to_the_array": 0.94, "with_the_array's_own_slowing": 0.91, "weight_kept_percent": 90, "on_the_dopant_percent": 9.4, "mostly_in_its_shell": "d", "on_the_replaced_atom_when_undoped_percent": 3.5}, "scattering_potential_for_electrons_eV_ang3": 14.0, "notes": ["The dopant's effect on the Fermi level's depth is uncertain, as another method's note shows."]}, "agreement": "The methods agree on the number of free carriers. At the undoped lattice the gap narrows in HSE06, and changes by no more than 0.01 eV in r²SCAN, TASK and LAK. Against the rigid bands', the optical mass changes by no more than 8% in HSE06, r²SCAN, TASK and LAK."}, "run_times": ["PBEsol relaxation of a doped cell in VASP, 6 runs (64 atoms): 127 to 338 s each on 8 vCPUs (AMD EPYC).", "r²SCAN relaxation of a doped cell in VASP (64 atoms): 273 s on 16 vCPUs (AMD EPYC).", "r²SCAN relaxation of a doped cell in VASP (64 atoms): 707 s on 32 vCPUs (Intel Xeon).", "r²SCAN relaxation of a doped cell in VASP (32 atoms): 178 s on 8 vCPUs (AMD EPYC).", "r²SCAN bands of the doped cell in VASP (32 atoms): 269 s on 8 vCPUs (AMD EPYC).", "r²SCAN stress of the doped cell in VASP (32 atoms): 275 s on 8 vCPUs (AMD EPYC).", "r²SCAN stress of the undoped cell in VASP (32 atoms): 250 s on 8 vCPUs (AMD EPYC).", "r²SCAN bands of the undoped cell in VASP (32 atoms): 164 s on 8 vCPUs (AMD EPYC).", "r²SCAN bands of the undoped cell with carriers in a uniform background in VASP (32 atoms): 235 s on 8 vCPUs (AMD EPYC).", "TASK bands of the doped cell in VASP (32 atoms): 375 s on 8 vCPUs (AMD EPYC).", "TASK bands of the undoped cell in VASP (32 atoms): 152 s on 8 vCPUs (AMD EPYC).", "TASK bands of the undoped cell with carriers in a uniform background in VASP (32 atoms): 205 s on 8 vCPUs (Intel Xeon).", "LAK bands of the doped cell in VASP (32 atoms): 313 s on 8 vCPUs (AMD EPYC).", "LAK bands of the undoped cell in VASP (32 atoms): 223 s on 8 vCPUs (Intel Xeon).", "LAK bands of the undoped cell with carriers in a uniform background in VASP (32 atoms): 245 s on 8 vCPUs (AMD EPYC).", "HSE06 bands of the doped cell in VASP (32 atoms): 429 s on 32 vCPUs (Intel Xeon).", "HSE06 bands of the undoped cell in VASP (32 atoms): 445 s on 32 vCPUs (AMD EPYC).", "HSE06 bands of the undoped cell with carriers in a uniform background in VASP (32 atoms): 426 s on 32 vCPUs (AMD EPYC)."]}